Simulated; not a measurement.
{"formula": "Cs2KPuCl6", "space_group": "P2_1/c", "property": "effective masses", "method": {"name": "r²SCAN+rVV10 without spin–orbit coupling or phonons, as the bare bands' conductivity masses, averaged over each edge's carriers at 300 K", "program": "The DFT code and BoltzTraP2 26.3.1", "known_error": "Our tests don't cover masses that fail their checks, or that are from a gap under 0.1 eV."}, "notes": ["Carrier masses, by BoltzTraP2 on the DFT code's bands in r²SCAN+rVV10 without spin–orbit coupling, whose gap is 1.16 eV. They are averaged over the carriers in all of a band edge's valleys at 300 K, with one relaxation time, and over magnetic domains. The figures in these notes are only a guide, and aren't given as values.", "Values are capped at 50 mₑ. A heavier mass is only rough, and the interpolation's noise can make it far too light.", "In reality an actinide's 5f bands are much changed by spin–orbit coupling and by correlation, which are left out, so the figures for any edge that is made of them are only a rough guide.", "The remaining notes are on the crystal's structure and ground state.", "A partly filled 5f shell has several states in r²SCAN, and a calculation can end in one that is up to 0.1 eV per atom above the lowest, with another gap and another ranking of the magnetic orders.", "r²SCAN puts the filled 5f levels of plutonium too high and the empty ones too low, so the real gap may be much wider than r²SCAN's, as it was by 1.5 to 2 eV in our tests of three dioxides.", "With spin–orbit coupling a gap in r²SCAN+rVV10 is usually too narrow, so it needn't be nearer the real one than the gap without.", "r²SCAN+rVV10 can choose the wrong magnetic order, or give one to a crystal that really has none."], "caution": "Some of these results are doubtful; see the notes after them.", "structure": {"cell": {"a": 7.665, "b": 8.059, "c": 13.651, "beta": 124.41}, "sites": [["Cs", "4e", 0.2684, 0.0584, 0.7508], ["K", "2a", 0, 0, 0], ["Pu", "2d", 0.5, 0, 0.5], ["Cl", "4e", 0.1977, 0.0117, 0.2629], ["Cl", "4e", 0.2439, 0.685, 0.0342], ["Cl", "4e", 0.352, 0.2151, 0.0349]], "relaxed_in": "r²SCAN+rVV10", "starting_structure": "a calculated one from the Alexandria database"}, "values": {"electron_mass_mₑ": null, "hole_mass_mₑ": null}, "ground_state": {"method": "r²SCAN+rVV10", "program": "dft", "energy_above_hull_meV_per_atom": 10, "magnetic_order": "antiferromagnetic", "kind_of_order_is_decided_in_this_method": false}, "notes_on_the_results": {"notes": ["Electrons: 160 mₑ along b, 170 at 13° from a and 740 at 13° from the normal to the ab plane, with a harmonic mean of 220. Their density-of-states mass, with all bands and valleys, is 22.4 mₑ. At the edge's own wavevector, the next band of its spin lies 0.01 eV higher. Among the states within 0.1 eV of the edge, that vertical distance falls to zero.", "Holes: 71000 mₑ at 10° from the normal to the ab plane and over 100000 across that direction, with a harmonic mean of over 100000. Their density-of-states mass, with all bands and valleys, is 22.4 mₑ. Two bands of one spin meet at the edge, to within 5 meV.", "The magnetic cell is twice as large as the crystal's primitive cell. That folds the bands, so the next band can be the same one, brought from another wavevector.", "The interpolation failed our checks on a uniform k-mesh of 36 points, so these masses are from one of 2,304, with any finer points near the band edges.", "These masses aren't settled, since they fail our usual checks: the holes' interpolated slopes are too far from the calculated ones.", "The remaining notes are on the crystal's structure and ground state.", "The ground state's moments on plutonium are the spins alone, without the orbital moments that spin–orbit coupling brings. The real moments on plutonium, and their order, may be quite different, or they may vanish.", "The magnetic order is undecided, since the lowest states are too close to rank with confidence.", "The ground state's band edges weren't searched for again with spin–orbit coupling, so its gap with that may be too wide."]}, "run_times": {"this_property": ["r²SCAN+rVV10 single point with band energies, 46 runs (40 atoms, 4×4×4 k-mesh, spin-polarised): from 11 min (bands at 1 k-point) to 45 min (bands at 231 k-points) on 16 vCPUs (Intel Xeon), summing to 18 h.", "BoltzTraP2, band interpolation and Boltzmann transport, 4 runs (40 atoms, 20 bands): from 2 s (19 irreducible k-points) to 6 s (703 irreducible k-points) on 4 vCPUs (AMD EPYC), summing to 12 s.", "BoltzTraP2, band interpolation and Boltzmann transport (40 atoms, 20 bands, 2,491 irreducible k-points): 14 s on 32 vCPUs (AMD EPYC).", "Together these used 292 vCPU-hours."]}}